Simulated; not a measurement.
{"formula": "Ho2Te5O13", "space_group": "P-1", "property": "one free layer's structure and bands, and the energy to peel it off the crystal", "method": {"name": "r²SCAN+rVV10, with HSE06 for the gap that is marked so", "program": "our DFT code", "known_error": "In our tests its exfoliation energies lay within the wide scatter of measurements for three crystals and 35% under the one measurement for a fourth, the gaps of 11 monolayers were on average a fifth narrower than tunnelling spectra give on a substrate (which itself narrows them), and the ionisation energies of three dichalcogenides were within 0.15 eV of the usual values on a substrate, so that with the narrow gaps their affinities came out 0.4 to 0.6 eV too large, while wide-gap BN's ionisation energy was 1.5 eV too small. Those tests were all without HSE06."}, "notes": ["Here k is in the reciprocal vectors of the layer's cell.", "The band edges leave out the 4f levels of Ho, which may really lie in the gap and set the ionisation energy or the affinity.", "The layer's values leave out spin–orbit coupling, which can narrow a gap by several tenths of an eV, and move its edges, where they have Te states.", "The shortest contact between the crystal's layers is Te–O.", "The layer was relaxed with about 14 Å of vacuum between its images, keeping its symmetry, and wasn't tested for distortions or unstable vibrations. Its cell is converged to about 0.3% by its stress, with any steps made between relaxations in fixed cells.", "The space group and the ground state are the bulk crystal's, as are the sizes of the errors in the later notes, though their warnings about the method hold for the layer too.", "The remaining notes are on the crystal's structure and ground state.", "Ho is calculated as trivalent, with its 4f electrons held in the core, so their moment and levels are left out. Its PAW file is pslibrary's, regenerated with an added f projector that was set by agreement with VASP.", "The gap in r²SCAN+rVV10 is usually too narrow, but the 4f levels that are left out, above all Pr's and Tb's, can really lie inside a wide gap, and make the real one narrower still.", "The ground state's values with spin–orbit coupling are our DFT code's without it, plus the changes that VASP finds in r²SCAN, since our DFT code can't add it with our PAW files that hold 4f electrons in the core."], "caution": "Some of these results are doubtful; see the notes after them.", "values": {"exfoliation_energy_meV_per_Å2": 48.1, "exfoliation_energy_meV_per_atom": 69, "layer_band_gap_eV": 3.55, "layer_gap_is_direct": null, "layer_least_direct_gap_eV": 3.58, "layer_least_direct_gap_at": "k = (0.5, 0)", "layer_band_gap_hse06_eV": 4.34, "layer_ionisation_energy_eV": 5.83, "layer_electron_affinity_eV": 2.28, "layer_magnetic_order_without_4f_moments": "none", "layer_thickness_between_outermost_nuclei_Å": 10.75, "layer_strain_when_freed_percent": {"least": -0.2, "greatest": 0.6}, "layer_spacing_in_the_crystal_Å": 10.44, "shortest_contact_between_layers_Å": 2.72}, "structure": {"free_layer": {"layer_group_in_its_standard_setting": "p-1", "cell": {"a": 6.933, "b": 8.544, "gamma": 104.72}, "columns": ["element", "x", "y", "height_Å"], "atoms": [["Ho", 0.0218, 0.7669, -2.53], ["Ho", 0.5651, 0.9664, -1.903], ["Ho", 0.4349, 0.0336, 1.903], ["Ho", 0.9782, 0.2331, 2.53], ["Te", 0.7586, 0.875, -5.377], ["Te", 0.8772, 0.3017, -3.749], ["Te", 0.462, 0.5874, -3.125], ["Te", 0.1345, 0.1498, -1.109], ["Te", 0.7121, 0.3801, -0.291], ["Te", 0.2879, 0.6199, 0.291], ["Te", 0.8655, 0.8502, 1.109], ["Te", 0.538, 0.4126, 3.125], ["Te", 0.1228, 0.6983, 3.749], ["Te", 0.2414, 0.125, 5.377], ["O", 0.5777, 0.6745, -5.016], ["O", 0.9874, 0.8469, -4.599], ["O", 0.6877, 0.0051, -4.062], ["O", 0.9613, 0.5132, -3.175], ["O", 0.3365, 0.7554, -2.99], ["O", 0.0868, 0.2276, -2.932], ["O", 0.6874, 0.2356, -2.409], ["O", 0.689, 0.72, -2.314], ["O", 0.2539, 0.0027, -1.94], ["O", 0.357, 0.5093, -1.27], ["O", 0.8872, 0.9882, -1.121], ["O", 0.0648, 0.6814, -0.39], ["O", 0.5336, 0.1739, -0.021], ["O", 0.4664, 0.8261, 0.021], ["O", 0.9352, 0.3186, 0.39], ["O", 0.1128, 0.0118, 1.121], ["O", 0.643, 0.4906, 1.27], ["O", 0.7461, 0.9973, 1.94], ["O", 0.311, 0.28, 2.314], ["O", 0.3126, 0.7644, 2.409], ["O", 0.9132, 0.7724, 2.932], ["O", 0.6635, 0.2446, 2.99], ["O", 0.0387, 0.4868, 3.175], ["O", 0.3123, 0.9949, 4.062], ["O", 0.0126, 0.1531, 4.599], ["O", 0.4223, 0.3255, 5.016]], "relaxed_in": "r²SCAN+rVV10"}, "bulk_crystal": {"cell": {"a": 6.902, "b": 8.561, "c": 10.459, "alpha": 88.79, "beta": 86.68, "gamma": 74.96}, "sites": [["Ho", "2i", 0.0028, 0.2648, 0.2634], ["Ho", "2i", 0.4477, 0.4714, 0.3203], ["Te", "2i", 0.1248, 0.3468, 0.6065], ["Te", "2i", 0.1565, 0.8056, 0.1355], ["Te", "2i", 0.2737, 0.395, 0.9813], ["Te", "2i", 0.2916, 0.8808, 0.4706], ["Te", "2i", 0.4332, 0.9043, 0.8036], ["O", "2i", 0.0452, 0.35, 0.0637], ["O", "2i", 0.0599, 0.8196, 0.533], ["O", "2i", 0.0616, 0.0177, 0.1924], ["O", "2i", 0.0629, 0.2682, 0.7804], ["O", "2i", 0.1229, 0.4903, 0.394], ["O", "2i", 0.2359, 0.4959, 0.6844], ["O", "2i", 0.3113, 0.7342, 0.7907], ["O", "2i", 0.3317, 0.7411, 0.269], ["O", "2i", 0.3324, 0.2241, 0.2779], ["O", "2i", 0.3359, 0.5138, 0.1151], ["O", "2i", 0.3422, 0.9841, 0.6246], ["O", "2i", 0.4602, 0.1925, 0.0173], ["O", "2i", 0.4656, 0.6726, 0.4969]], "relaxed_in": "r²SCAN+rVV10", "starting_structure": "a measured one from the Crystallography Open Database"}}, "ground_state": {"method": "r²SCAN+rVV10", "program": "our DFT code", "energy_above_hull_meV_per_atom": 6, "magnetic_order_without_4f_moments": "none"}, "notes_on_the_results": {"notes": ["The layer's gap comes out indirect, with its valence top at k = (0.5, 0) and its conduction bottom at a point near k = (0.08, −0.26), but by under 0.1 eV, too little for the method to settle.", "In HSE06, by our DFT code, at the same positions and without spin–orbit coupling, the layer's gap is 4.34 eV, direct or nearly so. The crystal's gap in HSE06 is 4.17 eV."]}, "run_times": {"this_property": ["Our DFT code, r²SCAN+rVV10 single point, 11 runs (40 atoms): from 15 s to 27 s (both of those: 36 k-points) on 16 vCPUs, summing to 3.8 min.", "Our DFT code, r²SCAN+rVV10 relaxation in a fixed cell, 5 runs (40 atoms, 12 k-points, cell with vacuum): from 32 s (8 steps) to 52 s (10 steps) on 16 vCPUs (AMD EPYC), summing to 3.5 min.", "Our DFT code, r²SCAN+rVV10 single point with band energies, 3 runs (40 atoms, 12 k-points, cell with vacuum): from 53 s (bands at 45 k-points) to 87 s (bands at 55 k-points) on 16 vCPUs, summing to 3.7 min.", "Our DFT code, HSE06 single point with band energies (40 atoms, 6 k-points, bands at 2 k-points, cell with vacuum): 30 min on 32 vCPUs (Intel Xeon).", "Our DFT code, HSE06 single point with band energies (40 atoms, 12 k-points, bands at 5 k-points): 12 min on 16 vCPUs (AMD EPYC).", "Together these used 22 vCPU-hours."]}}